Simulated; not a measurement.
{"formula": "Ga7AlAs8", "space_group": "F-43m", "property": "infrared spectrum", "method": {"name": "r²SCAN, from the harmonic vibrations at Γ and the Born charges", "program": "dft", "known_error": "In our tests of r²SCAN on 200 measured infrared and Raman lines of 41 crystals, half of the frequencies were within 1.6% and nine in ten within 7%, soft ones worst, but no intensity was compared with a measurement."}, "notes": ["By symmetry, the optical modes are 3A1 + 3E, seen in Raman spectra alone; 8T2, seen in both Raman and infrared spectra; and 4T1, seen in neither.", "Only a few kinds of bond are examined in naming a mode's motion, so it may also stretch others.", "The lines are at their harmonic, transverse frequencies. Stability away from Γ wasn't calculated. Intensities are areas, averaged over directions and for a mole of the formula as it's written. A relative one has the largest as 100, and is null where symmetry forbids the line. Only the main shares of the kinetic energy are given."], "values": {"infrared_active_lines": 8, "strongest_line_cm-1": 262, "its_intensity_km_per_mol": 2369, "total_intensity_km_per_mol": 3273, "highest_polar_longitudinal_frequency_cm-1": 366, "lines": [{"frequency_cm-1": 63, "symmetry": "T1", "relative_intensity": null, "raman_active": false, "kinetic_energy": "Ga 51%, As 49%"}, {"frequency_cm-1": 64, "symmetry": "E", "relative_intensity": null, "raman_active": true, "kinetic_energy": "Ga 51%, As 49%"}, {"frequency_cm-1": 67, "symmetry": "T2", "relative_intensity": 0, "raman_active": true, "kinetic_energy": "As 53%, Ga 43%"}, {"frequency_cm-1": 82, "symmetry": "T1", "relative_intensity": null, "raman_active": false, "kinetic_energy": "Ga 58%, As 42%"}, {"frequency_cm-1": 90, "symmetry": "T2", "relative_intensity": 0, "raman_active": true, "kinetic_energy": "As 52%, Ga 39%"}, {"frequency_cm-1": 210, "symmetry": "A1", "relative_intensity": null, "raman_active": true, "kinetic_energy": "Ga 54%, As 46%"}, {"frequency_cm-1": 211, "symmetry": "T2", "relative_intensity": 0, "raman_active": true, "kinetic_energy": "As 66%, Ga 33%"}, {"frequency_cm-1": 220, "symmetry": "E", "relative_intensity": null, "raman_active": true, "kinetic_energy": "As 100%"}, {"frequency_cm-1": 223, "symmetry": "A1", "relative_intensity": null, "raman_active": true, "kinetic_energy": "As 97%"}, {"frequency_cm-1": 234, "symmetry": "T2", "relative_intensity": 0, "raman_active": true, "kinetic_energy": "Ga 71%, As 29%", "motion": "stretches Ga–As"}, {"frequency_cm-1": 235, "symmetry": "A1", "relative_intensity": null, "raman_active": true, "kinetic_energy": "As 57%, Ga 43%", "motion": "stretches Ga–As"}, {"frequency_cm-1": 242, "symmetry": "T2", "relative_intensity": 0, "raman_active": true, "kinetic_energy": "Ga 70%, As 30%", "motion": "stretches Ga–As"}, {"frequency_cm-1": 247, "symmetry": "T1", "relative_intensity": null, "raman_active": false, "kinetic_energy": "As 58%, Ga 42%", "motion": "stretches Ga–As"}, {"frequency_cm-1": 251, "symmetry": "T2", "relative_intensity": 5, "raman_active": true, "kinetic_energy": "As 51%, Ga 49%", "motion": "stretches Ga–As"}, {"frequency_cm-1": 255, "symmetry": "E", "relative_intensity": null, "raman_active": true, "kinetic_energy": "As 51%, Ga 49%", "motion": "stretches Ga–As"}, {"frequency_cm-1": 256, "symmetry": "T1", "relative_intensity": null, "raman_active": false, "kinetic_energy": "As 51%, Ga 49%", "motion": "stretches Ga–As"}, {"frequency_cm-1": 262, "symmetry": "T2", "relative_intensity": 100, "raman_active": true, "kinetic_energy": "Ga 52%, As 48%", "motion": "stretches Ga–As"}, {"frequency_cm-1": 361, "symmetry": "T2", "relative_intensity": 32, "raman_active": true, "kinetic_energy": "Al 81%, As 18%", "motion": "stretches Al–As"}]}, "structure": {"cell": {"a": 11.337}, "sites": [["Ga", "4a", 0, 0, 0], ["Ga", "24g", 0.0002, 0.25, 0.25], ["Al", "4b", 0.5, 0.5, 0.5], ["As", "16e", 0.3751, 0.3751, 0.3751], ["As", "16e", 0.875, 0.875, 0.875]], "relaxed_in": "r²SCAN", "starting_structure": "an ordered model of a disordered alloy, made by putting other elements into a structure from the Materials Project or the Crystallography Open Database and relaxing it with the learned potential PET-OMat"}, "ground_state": {"method": "r²SCAN", "program": "dft", "energy_above_hull_meV_per_atom": 1, "magnetic_order": "none"}, "notes_on_the_results": {"notes": ["The Born charges, as means over directions and each element's atoms, are 2.17 for Ga, 2.04 for Al and −2.15 for As. A flat surface's strongest phonon polariton, at which the permittivity is −1, lies at 279 cm⁻¹.", "The remaining notes are on the crystal's structure and ground state.", "At its size, the gap in r²SCAN is typically 20 to 40% too narrow, by our tests, and can be under half the real one."]}, "run_times": {"this_property": ["r²SCAN DFPT Γ-point phonons, permittivity and Born charges with their ground state (16 atoms, 4×4×4 k-mesh, 7×7×7 k-mesh for the density and further k-points of its own for the field's response): 89 s on 16 vCPUs (AMD EPYC)."]}}